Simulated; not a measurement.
{"formula": "Zr3GeTe3", "space_group": "I4_132", "property": "plasma frequency and Fermi velocity", "method": {"name": "r²SCAN+rVV10", "program": "The DFT code and BoltzTraP2 26.3.1", "known_error": "In our tests on 28 metals, its plasma frequencies missed the measured ones by 13% in the median and were mostly too high, most of all in the magnets Fe and FeSn, at 1.7 and 2.6 times the measured."}, "notes": ["BoltzTraP2 interpolated the bands from 104 irreducible k-points. The sums over the Fermi surface are at 300 K, without spin–orbit coupling. The plasma frequency is Drude's, unscreened. All electrons are taken to have one mean free path λ, which isn't calculated. Correlations that make electrons heavier are left out."], "structure": {"cell": {"a": 11.284}, "sites": [["Zr", "24g", 0.125, 0.1133, 0.3633], ["Ge", "8a", 0.125, 0.125, 0.125], ["Te", "24h", 0.125, 0.3826, 0.8674]], "relaxed_in": "r²SCAN+rVV10", "starting_structure": "a calculated one from the Alexandria database"}, "values": {"plasma_frequency_eV": 1.86, "rms_fermi_velocity_1e5_m_per_s": 2.86, "resistivity_times_mean_free_path_1e-16_ohm_m2": 43.6}, "ground_state": {"method": "r²SCAN+rVV10", "program": "dft", "energy_above_hull_meV_per_atom": 0, "magnetic_order": "none"}, "notes_on_the_results": {"notes": ["On their own k-mesh, these sums have 0.42 states per eV and atom at the Fermi level."]}, "run_times": {"this_property": ["r²SCAN+rVV10 single point with band energies, 7 runs (28 atoms, 4×4×4 k-mesh): from 21 s (bands at 10 k-points) to 7.6 min (bands at 320 k-points) on 16 vCPUs (Intel Xeon), summing to 21 min.", "BoltzTraP2, band interpolation and Boltzmann transport, 4 runs (28 atoms, 8 bands): from 2 s (10 irreducible k-points) to 3 s (104 irreducible k-points) on 4 vCPUs (Intel Xeon), summing to 9 s.", "Together these used 5.5 vCPU-hours."]}}